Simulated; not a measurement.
{"formula": "Ca3GaAs3", "space_group": "Pnma", "property": "band gap", "method": {"name": "HSE06, without phonons or spin–orbit coupling, but for the values that name the coupling", "program": "dft", "known_error": "In our tests on 150 semiconductors to which it gave 1 to 4 eV, HSE06 missed the measured gap by 0.3 eV on average, and was up to about 1 eV too narrow in ionic ones."}, "notes": ["In our tests on 16 gaps under 4 eV, HSE06 with the coupling was 0.2 eV narrower than measured on average, and it can be 1 eV narrower in an ionic crystal."], "structure": {"cell": {"a": 12.216, "b": 4.192, "c": 13.42}, "sites": [["Ca", "4c", 0.0647, 0.25, 0.1084], ["Ca", "4c", 0.2733, 0.25, 0.2847], ["Ca", "4c", 0.3526, 0.25, 0.9991], ["Ga", "4c", 0.0625, 0.25, 0.7025], ["As", "4c", 0.0421, 0.25, 0.3506], ["As", "4c", 0.1057, 0.25, 0.8864], ["As", "4c", 0.2483, 0.25, 0.6225]], "relaxed_in": "r²SCAN", "starting_structure": "a calculated one from the Materials Project"}, "values": {"band_gap_eV": 1.03, "gap_type": "direct", "valence_top_at": "Γ", "conduction_bottom_at": "Γ", "least_direct_gap_eV": 1.03, "band_gap_with_spin_orbit_eV": 0.97}, "ground_state": {"method": "r²SCAN", "program": "dft", "energy_above_hull_meV_per_atom": 0, "band_gap_eV": 0.74, "magnetic_order": "none"}, "notes_on_the_results": {"notes": ["The gap with spin–orbit coupling is HSE06's, less the 0.06 eV that the coupling takes from the gap in r²SCAN on this structure."]}, "run_times": {"this_property": ["HSE06 single point with band energies (28 atoms, 12 k-points, bands at 2 k-points): 50 s on 32 vCPUs (AMD EPYC).", "r²SCAN+SOC single point with band energies (28 atoms, 24 k-points, with a search for the band edges over many further k-points): 71 s on 16 vCPUs (AMD EPYC).", "Together these used 46 vCPU-minutes.", "Of these, the runs added for a study of the band edges with spin–orbit coupling (methods run: r²SCAN+SOC) used 19 vCPU-minutes.", "A calculation may also rest on runs that weren't added for it."]}}